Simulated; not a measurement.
{"formula": "TbAg2Si2", "space_group": "I4/mmm", "property": "surface energy and work function", "of": {"face": "(1 0 1)", "terminations": ["Tb, with Ag at 0.96 Å beneath it as cut", "Ag, with Si at 0.55 Å beneath it as cut"]}, "method": {"name": "r²SCAN on a slab", "program": "our DFT code", "known_error": "In our r²SCAN tests, work functions were 0.2 eV too low on average and up to 0.7 (37 faces of 16 crystals), and five elements' mean surface energies within 21% of measurement; compounds' are untested."}, "notes": ["The surface stress is rough: in our test on one face of a metal, it went from 0.8 to 1.9 N/m with the mesh and the thickness.", "The cut breaks 16.8 Tb–Ag (3.38 Å), 16.8 Tb–Si (3.14 Å), 8.4 Ag–Ag (2.93 Å) and 8.4 Ag–Si (2.58 Å) bonds per nm², for the two new faces together.", "The slab's two sides differ, so its energy and stress are their means, and any pair of numbers is in the order of the terminations.", "The slab is bare and stoichiometric. A learned potential (PET-OMat) chose its cut and starting positions, from which r²SCAN relaxed it, with its middle held. A reconstruction may have been missed, and no other thickness was tried.", "The remaining notes are on the crystal's structure and ground state.", "Tb is calculated as trivalent, with its 4f electrons held in the core, so their moment and levels are left out. Its PAW file is pslibrary's, regenerated with an added f projector that was set by agreement with VASP."], "values": {"mean_surface_energy_J_per_m2": 1.44, "work_function_eV": [2.65, 4.55], "mean_tensile_surface_stress_averaged_over_directions_N_per_m": 0.6, "outer_atoms_move_out_from_slab_middle_A": [{"Tb": -0.35}, {"Ag": -0.21}]}, "structure": {"cell": {"a": 4.141, "c": 10.711}, "sites": [["Tb", "2a", 0, 0, 0], ["Ag", "4d", 0, 0.5, 0.25], ["Si", "4e", 0, 0, 0.3934]], "relaxed_in": "r²SCAN", "starting_structure": "a measured one from the Crystallography Open Database", "slab": {"atoms": 20, "thickness_A": 15.4, "surface_cell": {"a": 4.14, "b": 6.1, "gamma": 109.8}}}, "ground_state": {"method": "r²SCAN", "program": "our DFT code", "energy_above_hull_meV_per_atom": 0, "magnetic_order_without_4f_moments": "none"}, "notes_on_the_results": {"notes": ["Another cut of this face gives 1.38 J/m²."]}, "run_times": {"this_property": ["The learned potential PET-OMat, first guess at the structure, which DFT may not use (5 atoms): 8 s on 4 vCPUs (Intel Xeon).", "The learned potential PET-OMat, screening and relaxations of candidate slabs, 3 runs (at most 112 atoms): from 28 s (1 face) to 2.8 min (12 faces) on 16 vCPUs (AMD EPYC), summing to 3.8 min.", "Our DFT code, r²SCAN relaxation in a fixed cell, 5 runs (cell with vacuum): from 16 s (15 atoms, 81 k-points, 4 steps) to 70 s (40 atoms, 30 k-points, 5 steps) on 16 vCPUs (AMD EPYC), summing to 3.6 min.", "Our DFT code, r²SCAN single point, 6 runs: from 25 s (10 atoms, 1,300 k-points) to 70 s (40 atoms, 63 k-points, cell with vacuum) on 16 vCPUs (AMD EPYC), summing to 4.9 min.", "Our DFT code, r²SCAN single point, 4 runs: from 54 s (5 atoms, 2,548 k-points) to 75 s (5 atoms, 2,340 k-points) on 4 vCPUs (AMD EPYC), summing to 4.4 min.", "Together these used 3.6 vCPU-hours.", "These runs were for 5 cuts of its faces together."]}}